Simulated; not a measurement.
{"formula": "GdP5", "space_group": "P2_1/m", "property": "magnetic ordering temperature, exchange couplings and magnons", "method": {"name": "r²SCAN fit to collinear orders' energies, with a classical Monte Carlo", "program": "The DFT code and UppASD 6.0.2", "known_error": "Our tests had too few crystals with such spins to give its error."}, "notes": ["These values belong to the calculated collinear order, which may well not be the real one, and another order would have others.", "The couplings are from the energies of collinear orders, with the relaxed crystal held. 17 runs were made, in cells of up to 24 atoms. The k-meshes have 45 to 90 points.", "The model leaves out anisotropy, which can hold a collinear order against a small gain.", "The Curie–Weiss temperature is much rougher than an ordering temperature, and can have the wrong sign where couplings compete.", "A coupling's neighbours are the number of such pairs that an atom of its first site has, on average.", "With the same couplings, quantum spins S would have mean-field and Curie–Weiss temperatures (S + 1)/S times as large as these classical ones.", "The model leaves out the spins' dipolar energy, which matters where they order at a few kelvin.", "The remaining notes are on the crystal's structure and ground state.", "r²SCAN can choose the wrong magnetic order, or give one to a crystal that really has none."], "caution": "Some of these results are doubtful; see the notes after them.", "values": {"neel_temperature_K": null, "mean_field_temperature_K": null, "curie_weiss_temperature_K": -8.0, "model_keeps_the_order": false, "magnon_bandwidth_meV": null, "mean_spins_with_what_they_induce_μB": {"Gd": 7.0}, "chief_couplings": [{"pair": "Gd–Gd", "distance_Å": 4.99, "neighbours": 2, "spins": "opposed", "J_meV": -0.38}, {"pair": "Gd–Gd", "distance_Å": 5.01, "neighbours": 2, "spins": "parallel", "J_meV": 0.27}, {"pair": "Gd–Gd", "distance_Å": 5.39, "neighbours": 2, "spins": "parallel", "J_meV": -0.08}, {"pair": "Gd–Gd", "distance_Å": 6.04, "neighbours": 2, "spins": "parallel", "J_meV": -0.05}, {"pair": "Gd–Gd", "distance_Å": 6.52, "neighbours": 2, "spins": "opposed", "J_meV": 0.27}, {"pair": "Gd–Gd", "distance_Å": 6.78, "neighbours": 2, "spins": "opposed", "J_meV": -0.45}, {"pair": "Gd–Gd", "distance_Å": 7.34, "neighbours": 2, "spins": "opposed", "J_meV": -0.6}]}, "structure": {"cell": {"a": 4.987, "b": 9.468, "c": 5.395, "beta": 102.36}, "sites": [["Gd", "2e", 0.0059, 0.25, 0.3493], ["P", "2e", 0.2844, 0.25, 0.898], ["P", "4f", 0.2897, 0.5298, 0.4025], ["P", "4f", 0.3844, 0.5914, 0.0454]], "relaxed_in": "r²SCAN", "starting_structure": "a measured one from the Crystallography Open Database"}, "ground_state": {"method": "r²SCAN", "program": "dft", "energy_above_hull_meV_per_atom": 0, "magnetic_order": "antiferromagnetic"}, "notes_on_the_results": {"notes": ["They are fitted to E = −Σ J e·e over pairs of unit vectors, so a positive J favours parallel spins. There are 7 couplings, out to 7.3 Å, which take in those of longer bonds. The fit misses the energies by 0.04 meV per spin, where those energies span 2.5 meV per spin. So large a misfit could hide weak couplings that matter, so the results are rough.", "All of one atom's couplings add up to: Gd +2.61 meV. In such a sum each counts as positive where it favours this order. In the model, parallel spins lie 2.3 meV per spin above this order, with the structure held.", "Cooled in UppASD, the model ends in a spiral or canted state, 0.11 meV per spin below this order. That gain is 7.8% of the cooled state's energy. In that state the Gd–Gd pairs at 5.39 Å that are parallel in this order have a mean cosine of −0.60, and the Gd–Gd pairs at 6.52 Å that are opposed in this order have a mean cosine of +0.02.", "In a classical Monte Carlo (UppASD) the cooled state orders at 6.9 K, against 11 K in mean field. Since that state isn't the collinear order that was calculated, neither of its temperatures is given as a value.", "The remaining notes are on the crystal's structure and ground state.", "In r²SCAN, a gap as narrow as this crystal's is often half the real one, or less."]}, "run_times": {"this_property": ["r²SCAN single point, 15 runs (24 atoms, 45 k-points, spin-polarised): 8 to 14 s each on 16 vCPUs (AMD EPYC), summing to 2.7 min.", "r²SCAN single point, 2 runs (12 atoms, 90 k-points, spin-polarised): 20 to 74 s each on 4 vCPUs (AMD EPYC).", "UppASD, classical Heisenberg Monte Carlo temperature scan with the model's ground state (4 spins and 28 couplings per cell, supercells of some thousands of spins): 70 s on 16 vCPUs (AMD EPYC).", "Together these used 69 vCPU-minutes."]}}